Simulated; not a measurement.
{"formula": "Bi2O2(SO4)", "space_group": "C2/c", "property": "surface energy and band edges", "of": {"face": "(2 0 -1)", "termination": "O, with 2 O at 0.11 Å beneath it as cut"}, "method": {"name": "r²SCAN on a slab, with HSE06 for the band edges that are marked so", "program": "dft", "known_error": "In our tests on ten faces, ionisation energies were on average 0.4 eV off in HSE06 and 0.8 in r²SCAN, and up to 1.1 and 1.7 too low (MgO), and seven faces' affinities 0.3 and 0.4 eV off on average, and up to 0.9 and 1.2; the surface energy is untested."}, "notes": ["The slab is bare and stoichiometric. A learned potential (PET-OMat) chose its cut and starting positions, from which r²SCAN relaxed it, with its middle held. A reconstruction may have been missed.", "The remaining notes are on the crystal's structure and ground state.", "With spin–orbit coupling a gap in r²SCAN is usually too narrow, so it needn't be nearer the real one than the gap without."], "values": {"surface_energy_J_per_m2": 0.51, "ionisation_energy_eV": 6.72, "electron_affinity_eV": 3.37, "ionisation_energy_hse06_eV": 7.21, "electron_affinity_hse06_eV": 3.18, "gap_at_face_eV": 3.34, "tensile_surface_stress_averaged_over_directions_N_per_m": 0.9, "outer_atoms_move_out_from_slab_middle_A": {"O": -0.19}}, "structure": {"cell": {"a": 14.227, "b": 4.229, "c": 8.191, "beta": 106.66}, "sites": [["Bi", "8f", 0.1678, -0.0115, 0.0833], ["S", "4e", 0, 0.4499, 0.25], ["O", "8f", 0.0084, 0.246, 0.4006], ["O", "8f", 0.09, 0.3561, 0.7826], ["O", "8f", 0.248, 0.4735, 0.622]], "relaxed_in": "r²SCAN", "starting_structure": "a calculated one from the Open Quantum Materials Database", "slab": {"atoms": 54, "thickness_A": 18.2, "surface_cell": {"a": 4.23, "b": 9.42, "gamma": 77.0}}}, "ground_state": {"method": "r²SCAN", "program": "dft", "energy_above_hull_meV_per_atom": 0, "magnetic_order": "none"}, "notes_on_the_results": {"notes": ["The cut breaks 10.3 Bi–O (2.33 to 2.65 Å) bonds per nm², besides 5.2 Bi–O (2.77 Å) contacts, for the two new faces together.", "The values leave out spin–orbit coupling, which takes the crystal's gap from 3.34 to 2.69 eV, and can move both band edges.", "The remaining notes are on the crystal's structure and ground state.", "Without spin–orbit coupling, a wide gap in r²SCAN of an oxide of Bi is typically within about 10% of the measured edge of absorption."]}, "run_times": {"this_property": ["The learned potential PET-OMat, first guess at the structure, which DFT may not use (18 atoms): 14 s on 4 vCPUs (AMD EPYC).", "The learned potential PET-OMat, screening and relaxations of candidate slabs, 4 runs (at most 128 atoms): from 86 s (1 face) to 9.4 min (12 faces) on 16 vCPUs (AMD EPYC), summing to 15 min.", "r²SCAN relaxation in a fixed cell, 8 runs (cell with vacuum): from 23 s (36 atoms, 12 k-points, 9 steps) to 66 s (90 atoms, 6 k-points, 10 steps) on 16 vCPUs (AMD EPYC), summing to 4.7 min.", "r²SCAN single point, 10 runs (cell with vacuum): from 9 s (36 atoms, 15 k-points) to 37 s (90 atoms, 9 k-points) on 16 vCPUs, summing to 2.9 min.", "r²SCAN single point, 5 runs: from 11 s (18 atoms, 54 k-points) to 16 s (36 atoms, 6 k-points, cell with vacuum) on 4 vCPUs (AMD EPYC), summing to 67 s.", "r²SCAN single point with band energies, 4 runs (cell with vacuum): from 26 s (54 atoms, 15 k-points, bands at 26 k-points) to 79 s (90 atoms, 9 k-points, bands at 20 k-points) on 16 vCPUs (AMD EPYC), summing to 3.5 min.", "r²SCAN single point with band energies, 2 runs (18 atoms, bands at 1 k-point): 7 s (25 k-points) and 7 s (36 k-points) on 4 vCPUs (AMD EPYC).", "HSE06 single point with band energies (18 atoms, 25 k-points, bands at 5 k-points): 20 s on 16 vCPUs (AMD EPYC).", "HSE06 single point, 4 runs (cell with vacuum): from 3.2 min (36 atoms, 6 k-points) to 11 min (54 atoms, 4 k-points) on 16 vCPUs (AMD EPYC), summing to 28 min.", "Together these used 15 vCPU-hours.", "These runs were for 4 cuts of its faces together."]}}